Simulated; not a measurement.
{"formula": "C9H6Br3N", "space_group": "P-1", "property": "orbital make-up of the electronic states", "method": {"name": "r²SCAN+rVV10, with Löwdin's projections of the states", "program": "our DFT code", "known_error": "In our tests on 61 crystals, our DFT code and VASP agreed within 0.05 eV on a centre and 1 point on a share nine times in ten, but another choice of orbitals often changes a share by 10 to 60% of itself, and typically moves a centre by 0.1 eV, or by 0.3 for an early metal's d and 0.7 for a metal's p."}, "notes": ["Our DFT code projects the states on free atoms' orbitals, made orthogonal by Löwdin's method, and our own script averages over energy, so counts and shares are approximate.", "A shell's centre is the mean energy of the middle 80% of its filled states, over all its element's atoms, and its marks are the means around their 10% and 90% points. Its count includes its share of the bonds, so a formally empty shell has one too.", "What a shell has below the lowest energy that is counted, as in the 2s bands of N, O and F, is left out, so its count can be short.", "Energies are from the valence-band top, and states are counted down to −12 eV. A shell may have gaps between its marks, so its centre is a mean and needn't be a level. Weight in a distant band can pull a mark far out, and the centre too.", "The shares of the highest filled and the lowest empty state are means over any states that are degenerate with them. Those within 0.3 eV can differ, since a flatter band nearby can outweigh that state.", "The rest of the states lies in shells that aren't named, such as most elements' outer s, or in no orbital, as between the atoms.", "These states are calculated without spin–orbit coupling, which would split Br 4p.", "The remaining notes are on the crystal's structure and ground state.", "In a crystal of molecules, the gap in r²SCAN+rVV10 was typically 35 to 45% narrower than by G₀W₀ in our tests."], "values": {"filled_shells": {"C 2p": {"electrons_per_atom": 2.7, "centre_eV": -5.52, "lower_mark_eV": -9.6, "upper_mark_eV": -1.2}, "H 1s": {"electrons_per_atom": 0.7, "centre_eV": -6.38, "lower_mark_eV": -9.8, "upper_mark_eV": -4.0}, "N 2p": {"electrons_per_atom": 3.0, "centre_eV": -5.91, "lower_mark_eV": -9.7, "upper_mark_eV": -0.9}, "Br 4p": {"electrons_per_atom": 5.0, "centre_eV": -3.16, "lower_mark_eV": -6.2, "upper_mark_eV": -1.6}}, "shares_within_0.3_eV_of_the_valence_band_top_percent": {"C 2p": 63, "Br 4p": 19, "N 2p": 15, "H 1s": 2, "the rest": 1}, "shares_within_0.3_eV_of_the_conduction_band_bottom_percent": {"C 2p": 79, "Br 4p": 7, "H 1s": 2, "N 2p": 2, "the rest": 10}, "shares_of_the_highest_filled_state_percent": {"C 2p": 65, "N 2p": 16, "Br 4p": 16, "H 1s": 2, "the rest": 1}, "shares_of_the_lowest_empty_state_percent": {"C 2p": 85, "N 2p": 3, "Br 4p": 2, "H 1s": 1, "the rest": 9}}, "structure": {"cell": {"a": 7.506, "b": 7.974, "c": 9.621, "alpha": 67.79, "beta": 66.43, "gamma": 73.61}, "sites": [["C", "2i", 0.1298, 0.3469, 0.1271], ["C", "2i", 0.1648, 0.2017, 0.4597], ["C", "2i", 0.1959, 0.1083, 0.604], ["C", "2i", 0.2134, 0.1022, 0.3549], ["C", "2i", 0.2676, 0.0161, 0.1445], ["C", "2i", 0.2719, 0.9201, 0.6431], ["C", "2i", 0.2921, 0.9128, 0.3912], ["C", "2i", 0.3205, 0.8212, 0.5381], ["C", "2i", 0.3241, 0.8633, 0.2548], ["H", "2i", -0.0255, 0.3843, 0.1911], ["H", "2i", 0.1059, 0.3464, 0.4308], ["H", "2i", 0.1471, 0.3572, 0.0066], ["H", "2i", 0.215, 0.4412, 0.1217], ["H", "2i", 0.269, 0.0328, 0.0275], ["H", "2i", 0.381, 0.6768, 0.5689], ["N", "2i", 0.2002, 0.1609, 0.2057], ["Br", "2i", 0.1348, 0.2454, 0.7447], ["Br", "2i", 0.31, 0.7953, 0.8432], ["Br", "2i", 0.4211, 0.6287, 0.23]], "relaxed_in": "r²SCAN+rVV10", "starting_structure": "a measured one from the Crystallography Open Database"}, "ground_state": {"method": "r²SCAN+rVV10", "program": "our DFT code", "energy_above_hull_meV_per_atom": 279, "magnetic_order": "none"}, "run_times": {"this_property": ["Our DFT code, r²SCAN+rVV10 single point with density of states (38 atoms, 48 k-points, 504-point k-mesh for the density of states): 3.7 min on 16 vCPUs (Intel Xeon)."]}}